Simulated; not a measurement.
{"formula": "Ta4Nb5W2", "space_group": "P-1", "property": "plasma frequency and Fermi velocity", "method": {"name": "r²SCAN", "program": "The DFT code and BoltzTraP2 26.3.1", "known_error": "In our tests on 28 metals, its plasma frequencies missed the measured ones by 13% in the median and were mostly too high, most of all in the magnets Fe and FeSn, at 1.7 and 2.6 times the measured."}, "caution": "Some of these results are doubtful; see the notes after them.", "values": {"plasma_frequency_eV": null, "rms_fermi_velocity_1e5_m_per_s": null, "resistivity_times_mean_free_path_1e-16_ohm_m2": null}, "structure": {"cell": {"a": 2.847, "b": 7.151, "c": 9.644, "alpha": 92.65, "beta": 96.05, "gamma": 97.61}, "sites": [["Ta", "2i", 0.0902, 0.8178, 0.4507], ["Ta", "2i", 0.1926, 0.6334, 0.9112], ["Nb", "1a", 0, 0, 0], ["Nb", "2i", 0.2901, 0.4569, 0.3622], ["Nb", "2i", 0.4517, 0.0874, 0.2702], ["W", "2i", 0.3662, 0.2746, 0.8193]], "relaxed_in": "r²SCAN", "starting_structure": "a calculated one from the Alexandria database"}, "ground_state": {"method": "r²SCAN", "program": "dft", "energy_above_hull_meV_per_atom": 26, "magnetic_order": "none"}, "notes_on_the_results": {"notes": ["The sums over the Fermi surface are at 300 K, without spin–orbit coupling. The plasma frequency is Drude's, unscreened. All electrons are taken to have one mean free path λ, which isn't calculated. Correlations that make electrons heavier are left out. The figures below failed a check, so they are only a guide, and aren't given as values.", "The plasma frequency is 6.31 eV at 25° from [1−11], 5.82 at 15° from the normal to the bc plane and 5.77 at 14° from [1−1−1], with a root mean square of 5.97. The root-mean-square velocity is 4.67 × 10⁵ m/s. On their own k-mesh, these sums have 1.10 states per eV and atom at the Fermi level.", "The resistivity times λ is 6.63 × 10⁻¹⁶ Ω m² at 21° from [1−11], 7.28 at 19° from the normal to the bc plane and 7.60 at 9° from [011], with a harmonic mean of 7.15.", "These figures aren't quite converged: between the two densest k-meshes that were used, the lowest, the middle and the highest plasma frequency differ by 0.27, 0.29 and 0.32 eV, and their root mean square by 5%.", "These figures fail our check of the slopes at some points, where the interpolated ones are about 9% too shallow."]}, "run_times": {"this_property": ["r²SCAN single point with band energies, 22 runs (11 atoms, 252 k-points): from 15 s (bands at 194 k-points) to 44 s (bands at 1,230 k-points) on 16 vCPUs (AMD EPYC), summing to 12 min.", "BoltzTraP2, band interpolation and Boltzmann transport, 3 runs (11 atoms, 13 bands): from 7 s (194 irreducible k-points) to 18 s (1,540 irreducible k-points) on 4 vCPUs (AMD EPYC), summing to 32 s.", "BoltzTraP2, band interpolation and Boltzmann transport, 2 runs (11 atoms, 13 bands): 37 s (4,322 irreducible k-points) and 6.5 min (12,292 irreducible k-points) on 32 vCPUs.", "Together these used 7.0 vCPU-hours."]}}